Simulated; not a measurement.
{"series": "Core levels of the products of the adsorption of compounds of W on bare Cu(111)", "what_changes": "the ligands", "about": "These values are gathered from the members' own records, and the series may have further members that aren't given here. A pair of members is compared in the methods that have both. The methods disagree on it if two put it in opposite orders, each by more than any stated margin, and it's otherwise too close to tell if one is within that margin. Signs are counted likewise. A percentage is null where the mean size is within the margin. Agreement between methods doesn't show that they're right.", "quantities": [{"quantity": "W 4f7/2 binding energy from the Fermi level, in eV", "methods_and_checks": ["Plane-wave PAW DFT in VASP 6.6.1, as the difference of total energies with and without a core hole, corrected on a surface for the hole's periodic images. Each functional takes the same structure, which r²SCAN+rVV10 in our DFT code relaxed, mostly from a learned potential's proposal. Each element's binding energies are tied to one measured line, so the functionals' agreement on their size shows little, and it's their changes between members that test them. The runs have a frozen core, and on our test molecules r²SCAN's 2p shifts of Al, Si, P and S were on average 6 to 7% larger than all-electron PySCF's, by up to 0.6 eV, and some metals' were off by as large a share or more. A small shift whose initial- and final-state parts nearly cancel can be off by a larger one. A member with unlike atoms of an element gives the sort that its note names. Unless the quantity names an element, that atom can be of another element from one member to the next, as the one that binds comes first. Outside metals each face has its own zero, its vacuum level, so a change of binding energy between faces includes that of their potentials, and spectra wouldn't show it as it stands. Members can differ in their site and coverage, and their own records have the known errors."], "members": [{"member": "WO2Cl2", "note": "4f7/2 of W in ClO2W, bonded to 2 O and Cl, and to Cu of the surface; its sort is unchecked against measurements", "r²SCAN": 32.99, "RPBE": 32.85, "PBEsol": 32.83}, {"member": "W(CO)6", "note": "4f7/2 of W in C5O5W, bonded to 5 C, and to 3 Cu of the surface; its sort is unchecked against measurements", "r²SCAN": 31.21, "RPBE": 31.23, "PBEsol": 31.17}], "agreement": {"margin": 0.1, "all methods": {"on_each_member's_sign": {"agree": 2, "disagree": 0}, "on_each_pair's_order": {"agree": 1, "disagree": 0}}, "RPBE against r²SCAN": {"on_each_member's_sign": {"agree": 2, "disagree": 0}, "on_each_pair's_order": {"agree": 1, "disagree": 0}, "mean_difference": -0.06, "mean_absolute_difference_as_percent_of_the_mean_size": 0.2, "mean_absolute_difference_in_changes_between_members_as_percent_of_their_mean_size": 9.0}, "PBEsol against r²SCAN": {"on_each_member's_sign": {"agree": 2, "disagree": 0}, "on_each_pair's_order": {"agree": 1, "disagree": 0}, "mean_difference": -0.1, "mean_absolute_difference_as_percent_of_the_mean_size": 0.3, "mean_absolute_difference_in_changes_between_members_as_percent_of_their_mean_size": 6.7}}}, {"quantity": "O 1s binding energy from the Fermi level, in eV", "methods_and_checks": ["Plane-wave PAW DFT in VASP 6.6.1, as the difference of total energies with and without a core hole, corrected on a surface for the hole's periodic images. Each functional takes the same structure, which r²SCAN+rVV10 in our DFT code relaxed, mostly from a learned potential's proposal. Each element's binding energies are tied to one measured line, so the functionals' agreement on their size shows little, and it's their changes between members that test them. The runs have a frozen core, and on our test molecules r²SCAN's 2p shifts of Al, Si, P and S were on average 6 to 7% larger than all-electron PySCF's, by up to 0.6 eV, and some metals' were off by as large a share or more. A small shift whose initial- and final-state parts nearly cancel can be off by a larger one. A member with unlike atoms of an element gives the sort that its note names. Unless the quantity names an element, that atom can be of another element from one member to the next, as the one that binds comes first. Outside metals each face has its own zero, its vacuum level, so a change of binding energy between faces includes that of their potentials, and spectra wouldn't show it as it stands. Members can differ in their site and coverage, and their own records have the known errors."], "members": [{"member": "WO2Cl2", "note": "1s of O in ClO2W, bonded to W, and to Cu of the surface; its sort is unchecked against measurements", "r²SCAN": 530.21, "RPBE": 530.25, "PBEsol": 530.4}, {"member": "W(CO)6", "note": "1s of O in CO, bonded to C; its sort is unchecked against measurements", "r²SCAN": 531.36, "RPBE": 531.33, "PBEsol": 531.44}], "agreement": {"margin": 0.1, "all methods": {"on_each_member's_sign": {"agree": 2, "disagree": 0}, "on_each_pair's_order": {"agree": 1, "disagree": 0}}, "RPBE against r²SCAN": {"on_each_member's_sign": {"agree": 2, "disagree": 0}, "on_each_pair's_order": {"agree": 1, "disagree": 0}, "mean_difference": 0.005, "mean_absolute_difference_as_percent_of_the_mean_size": 0.0, "mean_absolute_difference_in_changes_between_members_as_percent_of_their_mean_size": 6.1}, "PBEsol against r²SCAN": {"on_each_member's_sign": {"agree": 2, "disagree": 0}, "on_each_pair's_order": {"agree": 1, "disagree": 0}, "mean_difference": 0.135, "mean_absolute_difference_as_percent_of_the_mean_size": 0.0, "mean_absolute_difference_in_changes_between_members_as_percent_of_their_mean_size": 9.6}}}, {"quantity": "shift from the substrate's own line, of a surface atom that the species has changed, in eV", "methods_and_checks": ["Plane-wave PAW DFT in VASP 6.6.1, as the difference of total energies with and without a core hole, corrected on a surface for the hole's periodic images. Each functional takes the same structure, which r²SCAN+rVV10 in our DFT code relaxed, mostly from a learned potential's proposal. Each element's binding energies are tied to one measured line, so the functionals' agreement on their size shows little, and it's their changes between members that test them. The runs have a frozen core, and on our test molecules r²SCAN's 2p shifts of Al, Si, P and S were on average 6 to 7% larger than all-electron PySCF's, by up to 0.6 eV, and some metals' were off by as large a share or more. A small shift whose initial- and final-state parts nearly cancel can be off by a larger one. A member with unlike atoms of an element gives the sort that its note names. Unless the quantity names an element, that atom can be of another element from one member to the next, as the one that binds comes first. Outside metals each face has its own zero, its vacuum level, so a change of binding energy between faces includes that of their potentials, and spectra wouldn't show it as it stands. Members can differ in their site and coverage, and their own records have the known errors."], "members": [{"member": "WO2Cl2", "note": "2p3/2 of surface Cu bonded to 9 Cu, and to O of the species; its sort is unchecked against measurements", "r²SCAN": -0.15, "RPBE": -0.15, "PBEsol": -0.15}, {"member": "W(CO)6", "note": "2p3/2 of surface Cu bonded to 9 Cu, and to C of the species; its sort is unchecked against measurements", "r²SCAN": 0.21, "RPBE": 0.2, "PBEsol": 0.2}], "agreement": {"margin": 0.1, "all methods": {"on_each_member's_sign": {"agree": 2, "disagree": 0}, "on_each_pair's_order": {"agree": 1, "disagree": 0}}, "RPBE against r²SCAN": {"on_each_member's_sign": {"agree": 2, "disagree": 0}, "on_each_pair's_order": {"agree": 1, "disagree": 0}, "mean_difference": -0.005, "mean_absolute_difference_as_percent_of_the_mean_size": 2.8, "mean_absolute_difference_in_changes_between_members_as_percent_of_their_mean_size": 2.8}, "PBEsol against r²SCAN": {"on_each_member's_sign": {"agree": 2, "disagree": 0}, "on_each_pair's_order": {"agree": 1, "disagree": 0}, "mean_difference": -0.005, "mean_absolute_difference_as_percent_of_the_mean_size": 2.8, "mean_absolute_difference_in_changes_between_members_as_percent_of_their_mean_size": 2.8}}}]}